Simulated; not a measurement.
{"formula": "Ca3Ni2Sn3", "space_group": "C2/m", "property": "plasma frequency and Fermi velocity", "method": {"name": "r²SCAN", "program": "The DFT code and BoltzTraP2 26.3.1", "known_error": "In our tests on 28 metals, its plasma frequencies missed the measured ones by 13% in the median and were mostly too high, most of all in the magnets Fe and FeSn, at 1.7 and 2.6 times the measured."}, "notes": ["BoltzTraP2 interpolated the bands from 2434 irreducible k-points. The sums over the Fermi surface are at 300 K, without spin–orbit coupling. The plasma frequency is Drude's, unscreened. All electrons are taken to have one mean free path λ, which isn't calculated. Correlations that make electrons heavier are left out."], "values": {"plasma_frequency_eV": 3.65, "rms_fermi_velocity_1e5_m_per_s": 4.6, "resistivity_times_mean_free_path_1e-16_ohm_m2": 18.7, "lowest_plasma_frequency_eV": 2.74, "highest_plasma_frequency_eV": 4.15, "resistivity_times_mean_free_path_along_best_axis_1e-16_ohm_m2": 15.3, "resistivity_times_mean_free_path_along_worst_axis_1e-16_ohm_m2": 28.2}, "structure": {"cell": {"a": 16.748, "b": 4.385, "c": 5.213, "beta": 99.95}, "sites": [["Ca", "2a", 0, 0, 0], ["Ca", "4i", 0.1584, 0, 0.5726], ["Ni", "4i", 0.2193, 0, 0.0847], ["Sn", "2d", 0, 0.5, 0.5], ["Sn", "4i", 0.3551, 0, 0.9269]], "relaxed_in": "r²SCAN", "starting_structure": "a calculated one from the Alexandria database"}, "ground_state": {"method": "r²SCAN", "program": "dft", "energy_above_hull_meV_per_atom": 38, "magnetic_order": "none"}, "notes_on_the_results": {"notes": ["The plasma frequency is 4.15 eV at 4° from [10−1], 3.91 along b and 2.74 at 20° from the normal to the ab plane, with a root mean square of 3.65. On their own k-mesh, these sums have 0.57 states per eV and atom at the Fermi level.", "The resistivity times λ is 15.3 × 10⁻¹⁶ Ω m² along b, 16.8 at 8° from [10−1] and 28.2 at 24° from the normal to the ab plane, with a harmonic mean of 18.7.", "The remaining notes are on the crystal's structure and ground state.", "Another structure of this formula, one from Alexandria in space group Cmcm, lies 29 meV per atom below the crystal."]}, "run_times": {"this_property": ["r²SCAN single point with band energies, 8 runs (8 atoms, 240 k-points): from 8 s (bands at 112 k-points) to 22 s (bands at 1,217 k-points) on 16 vCPUs (AMD EPYC), summing to 2.3 min.", "BoltzTraP2, band interpolation and Boltzmann transport, 4 runs (8 atoms, 5 bands): from 3 s (112 irreducible k-points) to 30 s (2,434 irreducible k-points) on 4 vCPUs, summing to 43 s.", "Together these used 40 vCPU-minutes."]}}